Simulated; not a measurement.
{"formula": "Na2Co(SeO4)2·2H2O", "space_group": "P-1", "property": "effective masses", "method": {"name": "r²SCAN+U without spin–orbit coupling or phonons, as the bare bands' conductivity masses, averaged over each edge's carriers at 300 K", "program": "The DFT code and BoltzTraP2 26.3.1"}, "notes": ["A carrier's mass is the harmonic mean over directions.", "The distance to the next band is the least at one k-point, among the states within 0.1 eV of the edge.", "The moments are held in their order, which a real crystal may have lost at 300 K. Another order, even of nearly the same energy, can halve or double a heavy mass.", "Values are capped at 50 mₑ. A heavier mass is only rough, and the interpolation's noise can make it far too light.", "These masses can depend strongly on the U, and with the same U two codes differed by a quarter in one of our tests. Real carriers in such a crystal may hop as small polarons, which are left out.", "The remaining notes are on the crystal's structure and ground state.", "In our tests on oxides, the gap in r²SCAN with a U missed measured ones by 0.5 eV on average, and was about as often too wide as too narrow.", "r²SCAN+U can choose the wrong magnetic order, or give one to a crystal that really has none."], "caution": "Some of these results are doubtful; see the notes after them.", "structure": {"cell": {"a": 5.526, "b": 5.939, "c": 7.172, "alpha": 108.56, "beta": 98.63, "gamma": 107.51}, "sites": [["Na", "2i", 0.3442, 0.7186, 0.2504], ["Co", "1a", 0, 0, 0], ["H", "2i", 0.0807, 0.1554, 0.7012], ["H", "2i", 0.14, 0.1218, 0.3905], ["Se", "2i", 0.3289, 0.6663, 0.7601], ["O", "2i", 0.0695, 0.9584, 0.2721], ["O", "2i", 0.0787, 0.6626, 0.8647], ["O", "2i", 0.2843, 0.3656, 0.6281], ["O", "2i", 0.3509, 0.8314, 0.6167], ["O", "2i", 0.4023, 0.228, 0.0489]], "relaxed_in": "r²SCAN+U (U = 2.3 eV on Co)", "starting_structure": "a measured one from the Crystallography Open Database"}, "values": {"electron_mass_mₑ": 0.6, "electron_masses_by_direction_mₑ": {"at 7° from a": 0.56, "at 26° from b": 0.61, "at 14° from the normal to the ab plane": 0.63}, "electron_density_of_states_mass_mₑ": 0.57, "effective_density_of_conduction_states_at_300_K_per_cm3": 1.1e+19, "distance_to_the_next_conduction_band_of_its_spin_eV": 0.27, "hole_mass_mₑ": 31, "hole_masses_by_direction_mₑ": {"at 5° from the normal to the ac plane": 17, "at 3° from [101]": 30, "at 15° from [10−1]": "over 50"}, "hole_density_of_states_mass_mₑ": 12, "effective_density_of_valence_states_at_300_K_per_cm3": 1.1e+21, "distance_to_the_next_valence_band_of_its_spin_eV": 0.09}, "ground_state": {"method": "r²SCAN+U", "program": "dft", "energy_above_hull_meV_per_atom": 0, "magnetic_order": "antiferromagnetic"}, "notes_on_the_results": {"notes": ["Holes: 16.7 mₑ at 5° from the normal to the ac plane, 30.3 at 3° from [101] and 220 at 15° from [10−1], with a harmonic mean of 30.8. Their density-of-states mass, with all bands and valleys, is 12.1 mₑ. At the edge's own wavevector, the next band of its spin lies 0.16 eV lower. Among the states within 0.1 eV of the edge, that vertical distance falls to about 0.09 eV.", "The magnetic cell is twice as large as the crystal's primitive cell. That folds the bands, so the next band can be the same one, brought from another wavevector."], "on_the_method": {"known_error": "We have no test on magnets or on bands as narrow as its holes', whose masses depend strongly on the functional and the U, and whose real carriers often hop as small polarons."}}, "run_times": {"this_property": ["r²SCAN+U single point with band energies, 5 runs (38 atoms, 120 k-points, spin-polarised): from 57 s (bands at 71 k-points) to 2.1 min (bands at 320 k-points) on 16 vCPUs (AMD EPYC), summing to 7.1 min.", "BoltzTraP2, band interpolation and Boltzmann transport (38 atoms, 12 bands, 326 irreducible k-points): 10 s on 4 vCPUs (AMD EPYC).", "Together these used 1.9 vCPU-hours."]}}